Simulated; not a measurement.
{"material": "amorphous TeO₂", "defect": "Ti in place of Te", "method": "These results are calculated by density functional theory, in the hybrid HSE06 unless a key names another functional. The film is modelled by 6 periodic cells, with no surface, which were chosen from 8 for a low energy and a wide gap. First the learned potential PET-MAD-S 1.6 quenched them from the melt at about 50 K/ps, with springs to keep hot anions from pairing. r²SCAN then aged each by keeping whichever of over 100 local disturbances lowered it, and r²SCAN+rVV10 relaxed it to zero stress. Plain r²SCAN then relaxed its atoms once more. Each site is a random Te atom of a cell. The film only relaxes about the defect, and isn't melted or annealed with it, so an impurity that was there during growth may be bonded otherwise. Our plane-wave PAW DFT code relaxed each charge at fixed volume and spin, first in r²SCAN (500 eV) from distorted starts and from the neighbouring charges' structures, and then in HSE06 (450 eV) from the best of those, at Γ. Spin–orbit coupling and zero-point motion are left out. Charged cells have Kumagai and Oba's correction, and vertical levels that of Gake et al., both in our own code, with the film's dielectric constants from perturbation theory in r²SCAN, at Γ in one to three of its cells.", "known_error": "In our tests, mostly on vacancies, H and main-group guests in oxides and nitrides, a site's thermodynamic level in HSE06 moved by 0.05 eV in VASP at the same structures (root mean square), by 0.2 in a cell four times as large, and by 0.2 with 60% more starts, which moved a mean of six sites by 0.1. Most hardly moved, and a few by 1 eV or more. Those starts moved HSE06's vertical levels by 0.4 eV, and formation energies in both HSE06 and r²SCAN by 0.2, apart from two sites in Si₃N₄. Where we compared them, HSE06's gaps of such cells lay from about 1.5 eV under measured ones (SiO₂ and AlN) to about 1 over (Nb₂O₅), so whether a level near an edge is in a real film's gap isn't settled.", "check_against_measurements": "In HSE06, eleven vertical levels in amorphous oxides were 0.9 eV from measured absorption, photoemission and detrapping energies (root mean square), which misses our bar of 0.6, though an absorption also has the attraction that these leave out. The error in a change was 1.2 eV, against 2.1 for predicting none. HSE06's thermodynamic levels in two silicate glasses failed against redox potentials in melts: under 80% of pairs were in order, and changes were worse than predicting none. A melt compensates each charge and these cells don't, and the errors follow the defect's charge, by about 1 eV for each unit.", "definitions": "A level is the Fermi level at which two relaxed charges are equal in energy, whatever barrier lies between them. A vertical level keeps the atoms of its first charge, and has no attraction between electron and hole. Each method's edges are its own highest filled and lowest empty levels of the same cell with nothing added. They can be tail states, and they and the film's own traps can lie on the miscoordinated atoms that a fast quench leaves. U is the level at which a charge gains an electron less that at which it loses one. It is given only at sites where every carrier is on or beside the defect, and the spin on the Ti changes in both steps with no bond between anions made or broken, so its mean needn't be the difference of the mean levels. A carrier counts as spread if under about half of it lies in a sphere of 15 atoms' volume. So small a cell can't hold a shallow, hydrogen-like state. A state with no unpaired electron is spin-restricted. Each method has its own state of each charge, which is the lowest that it found, except that one with a spread carrier has to be 0.7 eV lower to count, and one with a carrier trapped elsewhere 0.5 eV. Charges that weren't tried can be lower, as the film itself can trap further carriers. A bond is any contact within 0.45 Å of the covalent radii's sum that no third atom bridges at over 80°. Formation energies have the Fermi level at the method's own valence edge, and exchange atoms with ω-Ti and trigonal Te. They leave out what the glass itself gained, where undoing the defect shows a gain. If the Ti held all the change, its formal valence would be the charge plus 4. An atom's spin or share is that in its Voronoi cell.", "charges_tried": ["+1", "0", "−1", "−2"], "site": "2 of 6", "place_angstrom": [0.67, 7.16, 4.13], "bonds_of_the_Te_that_was_there_in_r2scan": "O at 1.93, O at 1.93, O at 1.99, O at 2.20 Å", "the_host_cells_atoms_by_number_of_bonds_in_r2scan": {"O": {"1": 3, "2": 61, "3": 4}, "Te": {"3": 4, "4": 23, "5": 7}}, "structure_before_relaxing_made_from_the_r2scan_host": {"lattice_angstrom": [[11.875, -0.274, -0.096], [-0.276, 11.321, -0.369], [-0.094, -0.368, 12.148]], "positions_angstrom": {"O1": [9.17, 8.44, 3.34], "O2": [10.8, 4.76, 4.4], "O3": [7.98, 9.29, 10.76], "O4": [1.72, 1.35, 4.71], "O5": [10.44, 8.82, 9.7], "O6": [8.08, 7.05, 5.63], "O7": [1.74, 7.91, 6.35], "O8": [5.51, 1.97, 8.51], "O9": [10.52, 5.66, -0.03], "O10": [5.07, 6.72, 0.19], "O11": [6.28, 2.93, 11.0], "O12": [9.37, 10.06, 1.0], "O13": [4.17, 10.46, 2.33], "O14": [7.7, 7.61, 0.22], "O15": [1.58, 10.62, 2.7], "O16": [9.9, 0.14, 11.17], "O17": [0.99, 3.22, 6.39], "O18": [2.23, 3.52, 2.5], "O19": [8.88, -0.44, 8.78], "O20": [7.36, 4.9, 0.74], "O21": [0.76, 5.77, 2.8], "O22": [0.25, 9.66, 0.37], "O23": [8.53, 2.53, 0.25], "O24": [11.3, 3.49, 1.81], "O25": [9.16, 2.51, 4.29], "O26": [6.37, 0.88, 1.3], "O27": [0.35, 1.1, 0.58], "O28": [8.55, 2.21, 9.59], "O29": [0.3, 5.45, 7.47], "O30": [3.61, 11.14, 4.86], "O31": [8.28, 4.85, 3.25], "O32": [1.96, 0.86, 10.49], "O33": [6.3, 7.31, 8.41], "O34": [2.4, 10.84, -0.3], "O35": [9.06, -0.07, 3.71], "O36": [6.24, 4.85, 7.01], "O37": [5.52, 9.55, 0.29], "O38": [9.56, 2.47, 6.93], "O39": [11.2, 7.95, 7.11], "O40": [9.17, 9.71, 5.78], "O41": [3.91, 3.78, 5.82], "O42": [6.52, 9.47, 6.56], "O43": [0.54, 4.77, 10.27], "O44": [11.07, 10.39, 7.67], "O45": [6.29, 0.84, 3.87], "O46": [3.74, 2.68, 10.6], "O47": [1.04, 10.4, 5.82], "O48": [3.45, 1.93, 0.84], "O49": [1.85, 7.15, 0.04], "O50": [6.03, 10.06, 9.38], "O51": [10.93, 2.6, 11.46], "O52": [3.94, 6.44, 6.24], "O53": [4.9, 3.08, 2.72], "O54": [6.54, 3.3, 4.79], "O55": [8.67, 6.76, 9.83], "O56": [5.05, 7.75, 4.2], "O57": [4.21, 10.77, 7.48], "O58": [4.13, 5.55, 2.65], "O59": [2.5, 7.72, 3.89], "O60": [6.91, 4.81, 9.49], "O61": [3.84, 7.98, 10.49], "O62": [1.45, 7.14, 9.38], "O63": [10.05, 4.32, 8.85], "O64": [6.67, 6.88, 2.59], "O65": [2.94, 1.52, 7.27], "O66": [0.37, 8.28, 2.51], "O67": [1.61, 5.4, 5.06], "O68": [11.09, 0.78, 5.24], "Te69": [2.08, 4.7, 6.76], "Te70": [0.09, 4.82, 0.13], "Te71": [6.03, 10.66, 1.96], "Te72": [8.23, 6.32, 1.64], "Te73": [4.78, 7.26, 2.29], "Te74": [3.58, 8.12, 5.48], "Te75": [1.05, 1.15, 6.46], "Te76": [11.56, 5.77, 9.03], "Te77": [0.85, 9.36, 7.4], "Te78": [3.68, 0.81, 11.28], "Te79": [3.72, 3.85, 1.44], "Te80": [10.1, 9.98, 2.67], "Te81": [9.26, 0.92, 5.47], "Te82": [10.19, 2.45, 8.7], "Te83": [7.76, 8.7, 4.92], "Te84": [10.34, 1.6, 0.57], "Te85": [5.13, 3.48, 9.51], "Te86": [4.66, 0.97, 6.77], "Te87": [5.34, 4.9, 5.34], "Te88": [9.64, 9.16, 7.8], "Te89": [7.59, 5.99, 8.17], "Te90": [9.02, 4.38, 4.88], "Te91": [9.47, 8.36, -1.06], "Te92": [6.72, 2.46, 2.99], "Te93": [8.04, -0.22, 10.44], "Te94": [0.83, -0.55, 11.47], "Te95": [0.47, 3.98, 3.51], "Te96": [8.08, 3.63, 11.23], "Te97": [1.73, 9.13, 1.4], "Te98": [5.32, 9.12, 7.94], "Te99": [5.81, 7.73, 11.31], "Te100": [2.72, 6.45, 10.64], "Te101": [3.21, 0.54, 3.6], "Ti102": [0.67, 7.16, 4.13]}}, "gap_in_hse06_ev": 3.9, "gap_in_r2scan_ev": 3.06, "levels": [{"charges": "+1/0", "above_valence_edge_in_hse06_ev": 0.52, "below_conduction_edge_in_hse06_ev": 3.37, "above_valence_edge_in_r2scan_ev": 0.18, "notes_on_hse06": ["Here a carrier lies mainly on the film's atoms beyond the defect's first neighbours at charge +1, in a trap that the film has anyway or that the defect made."]}, {"charges": "0/−1", "above_valence_edge_in_hse06_ev": 2.65, "below_conduction_edge_in_hse06_ev": 1.25, "above_valence_edge_in_r2scan_ev": 2.1, "notes_on_hse06": ["Here a carrier lies mainly on the film's atoms beyond the defect's first neighbours at charge −1, in a trap that the film has anyway or that the defect made."]}, {"charges": "−1/−2", "above_valence_edge_in_hse06_ev": 2.14, "below_conduction_edge_in_hse06_ev": 1.75, "above_valence_edge_in_r2scan_ev": 1.67, "notes_on_hse06": ["Here a carrier lies mainly on the film's atoms beyond the defect's first neighbours at charge −1 and −2, in a trap that the film has anyway or that the defect made."]}, {"charges": "0/−2", "above_valence_edge_in_hse06_ev": 2.4, "below_conduction_edge_in_hse06_ev": 1.5, "above_valence_edge_in_r2scan_ev": 1.89, "notes_on_hse06": ["Here a carrier lies mainly on the film's atoms beyond the defect's first neighbours at charge −2, in a trap that the film has anyway or that the defect made."]}], "states_in_hse06": [{"charge": "+1", "unpaired_electrons": 1, "carriers": "some trapped elsewhere in the film", "lowest_of_the_charges_tried_at_fermi_levels": "below 0.52 eV", "formation_energy_in_r2scan_ev": -6.65, "correction_included_in_hse06_ev": 0.02, "bonds_of_the_added_Ti": "O at 1.82, O at 1.85, O at 1.86, O at 1.97, O at 2.08, O at 2.29 Å", "atoms_with_most_spin": [{"atom": "Te75", "spin": 0.3, "from_the_added_atom_angstrom": 5.8, "bonds": "O at 1.84, O at 1.94, O at 2.01, O at 2.02, O at 2.02 Å"}, {"atom": "O47", "spin": 0.22, "from_the_added_atom_angstrom": 3.8, "bonds": "Te at 1.93, Te at 2.01 Å"}, {"atom": "O17", "spin": 0.16, "from_the_added_atom_angstrom": 4.7, "bonds": "Te at 1.94, Te at 2.00 Å"}, {"atom": "O68", "spin": 0.1, "from_the_added_atom_angstrom": 5.7, "bonds": "Te at 1.87, Te at 2.02 Å"}], "unpaired_electrons_tried_in_either_method": [1], "starts": {"HSE06": 3, "r²SCAN": 17}, "largest_force_ev_per_angstrom": 0.016, "relaxed_positions_of_atoms_that_moved_over_0.15_angstrom": {"O1": [9.1, 8.71, 3.48], "O2": [10.92, 6.74, 4.46], "O4": [1.82, 1.46, 4.6], "O6": [8.26, 7.55, 5.76], "O7": [1.38, 7.98, 5.7], "O12": [9.26, 9.75, 0.93], "O14": [7.73, 7.46, -0.08], "O17": [0.82, 3.08, 6.51], "O18": [2.39, 3.63, 2.39], "O19": [9.02, -0.35, 8.93], "O20": [7.51, 4.92, 0.97], "O21": [0.61, 5.63, 2.78], "O25": [10.62, 3.98, 4.35], "O26": [6.52, 0.86, 1.38], "O29": [0.5, 5.53, 7.43], "O31": [8.47, 5.46, 3.5], "O32": [1.84, 0.93, 10.58], "O33": [6.25, 7.31, 8.25], "O35": [9.32, 0.13, 3.43], "O38": [9.41, 1.91, 7.09], "O40": [8.8, 10.47, 5.63], "O41": [3.97, 3.52, 5.77], "O42": [6.42, 9.61, 6.49], "O44": [11.23, 10.38, 7.61], "O45": [6.44, 0.7, 3.88], "O47": [0.91, 10.5, 5.63], "O52": [3.56, 6.29, 6.28], "O53": [5.07, 2.91, 2.68], "O54": [6.63, 3.15, 4.78], "O55": [8.71, 6.89, 9.54], "O56": [5.17, 7.54, 4.35], "O58": [4.55, 5.41, 2.63], "O59": [2.72, 7.42, 3.71], "O63": [10.17, 4.13, 8.6], "O64": [6.78, 7.25, 2.43], "O65": [2.79, 1.44, 7.26], "O66": [0.52, 8.26, 2.59], "O67": [1.48, 5.17, 5.0], "Te72": [8.33, 6.45, 1.66], "Te74": [3.51, 7.9, 5.36], "Te75": [1.06, 1.17, 6.26], "Te77": [0.81, 9.26, 7.1], "Te79": [3.91, 3.77, 1.4], "Te80": [10.13, 9.96, 2.52], "Te81": [9.3, 0.94, 5.33], "Te82": [10.15, 2.25, 8.78], "Te83": [7.61, 9.01, 4.88], "Te87": [5.44, 4.59, 5.31], "Te88": [9.73, 9.26, 7.95], "Te90": [9.63, 5.5, 4.95], "Te91": [9.35, 8.27, -1.09], "Te92": [6.84, 2.3, 2.98], "Ti102": [0.79, 7.07, 3.93]}}, {"charge": "0", "unpaired_electrons": 0, "lowest_of_the_charges_tried_at_fermi_levels": "above 0.52 eV and below 2.40 eV", "formation_energy_in_r2scan_ev": -6.47, "bonds_of_the_added_Ti": "O at 1.84, O at 1.86, O at 1.86, O at 1.99, O at 2.06, O at 2.15 Å", "unpaired_electrons_tried_in_either_method": [0], "starts": {"HSE06": 1, "r²SCAN": 13}, "largest_force_ev_per_angstrom": 0.024, "relaxed_positions_of_atoms_that_moved_over_0.15_angstrom": {"O1": [9.11, 8.69, 3.51], "O2": [10.94, 6.79, 4.46], "O6": [8.24, 7.56, 5.76], "O7": [1.45, 7.9, 5.72], "O11": [6.24, 3.05, 11.12], "O12": [9.27, 9.68, 0.95], "O14": [7.76, 7.4, -0.11], "O16": [9.87, 0.11, 11.34], "O18": [2.39, 3.66, 2.39], "O19": [9.02, -0.36, 8.96], "O20": [7.54, 4.9, 1.0], "O21": [0.59, 5.66, 2.76], "O24": [11.33, 3.36, 1.75], "O25": [10.64, 4.03, 4.36], "O26": [6.49, 0.89, 1.4], "O28": [8.51, 2.21, 9.77], "O31": [8.48, 5.51, 3.52], "O32": [1.84, 0.95, 10.56], "O35": [9.22, 0.09, 3.42], "O38": [9.35, 1.93, 7.1], "O40": [8.82, 10.47, 5.64], "O41": [3.89, 3.69, 5.7], "O42": [6.42, 9.6, 6.51], "O44": [11.24, 10.37, 7.67], "O45": [6.38, 0.74, 3.91], "O47": [0.86, 10.44, 5.61], "O52": [3.76, 6.38, 6.15], "O53": [5.03, 2.94, 2.67], "O55": [8.73, 6.87, 9.51], "O56": [5.2, 7.7, 4.24], "O58": [4.55, 5.46, 2.61], "O59": [2.74, 7.53, 3.64], "O63": [10.13, 4.11, 8.66], "O64": [6.79, 7.26, 2.38], "O67": [1.5, 5.31, 4.96], "O68": [11.11, 0.93, 5.12], "Te72": [8.34, 6.46, 1.65], "Te74": [3.55, 8.01, 5.28], "Te77": [0.84, 9.25, 7.06], "Te79": [3.9, 3.79, 1.38], "Te81": [9.28, 0.95, 5.3], "Te82": [10.12, 2.23, 8.78], "Te83": [7.63, 9.03, 4.89], "Te87": [5.4, 4.73, 5.3], "Te88": [9.77, 9.24, 7.96], "Te90": [9.66, 5.56, 4.96], "Te91": [9.37, 8.23, -1.09], "Ti102": [0.83, 7.08, 3.94]}}, {"charge": "−1", "unpaired_electrons": 1, "carriers": "some trapped elsewhere in the film", "formation_energy_in_r2scan_ev": -4.38, "correction_included_in_hse06_ev": 0.15, "bonds_of_the_added_Ti": "O at 1.86, O at 1.86, O at 1.86, O at 2.00, O at 2.03, O at 2.15 Å", "atoms_with_most_spin": [{"atom": "Te81", "spin": 0.61, "from_the_added_atom_angstrom": 6.7, "bonds": "O at 1.86, O at 2.07, O at 2.10 Å"}], "other_minima": [{"uncorrected_energy_over_this_in_hse06_ev": 0.53, "unpaired_electrons": 1, "carriers": "on or beside the defect"}], "unpaired_electrons_tried_in_either_method": [1], "starts": {"HSE06": 2, "r²SCAN": 11}, "largest_force_ev_per_angstrom": 0.021, "relaxed_positions_of_atoms_that_moved_over_0.15_angstrom": {"O1": [9.02, 8.58, 3.27], "O2": [10.85, 6.71, 4.44], "O6": [8.14, 7.14, 5.53], "O7": [1.34, 7.92, 5.7], "O9": [10.49, 5.53, 0.07], "O14": [7.71, 7.58, 0.04], "O18": [2.39, 3.62, 2.3], "O20": [7.48, 4.92, 0.91], "O21": [0.58, 5.62, 2.78], "O24": [11.34, 3.29, 1.76], "O25": [10.65, 3.96, 4.35], "O26": [6.55, 0.88, 1.48], "O31": [8.51, 5.31, 3.4], "O35": [9.12, 0.03, 3.61], "O38": [9.42, 2.39, 7.02], "O39": [11.0, 7.9, 7.03], "O47": [0.81, 10.46, 5.61], "O48": [3.62, 1.86, 0.79], "O52": [3.69, 6.44, 6.2], "O53": [5.04, 2.93, 2.7], "O58": [4.47, 5.44, 2.63], "O59": [2.67, 7.5, 3.64], "O64": [6.75, 7.11, 2.5], "O67": [1.44, 5.32, 5.02], "O68": [11.08, 1.04, 5.14], "Te74": [3.46, 8.03, 5.28], "Te77": [0.69, 9.25, 7.05], "Te79": [3.93, 3.76, 1.37], "Te81": [9.24, 1.16, 5.37], "Te87": [5.39, 4.75, 5.35], "Te90": [9.55, 5.46, 4.94], "Te92": [6.81, 2.36, 3.08], "Ti102": [0.74, 7.05, 3.96]}}, {"charge": "−2", "unpaired_electrons": 0, "carriers": "some trapped elsewhere in the film", "lowest_of_the_charges_tried_at_fermi_levels": "above 2.40 eV", "formation_energy_in_r2scan_ev": -2.7, "correction_included_in_hse06_ev": 0.43, "bonds_of_the_added_Ti": "O at 1.86, O at 1.86, O at 1.86, O at 2.01, O at 2.04, O at 2.14 Å", "shortest_new_or_shortened_unbridged_contacts_between_the_films_cations": ["Te81–Te92 at 3.20 Å"], "trapped_pairs": [{"what": "a pair of electrons", "mainly_on": [{"atom": "Te81", "share": 0.5, "from_the_added_atom_angstrom": 6.8, "bonds": "O at 1.94, O at 2.15, O at 2.15, Te at 3.20 Å"}]}], "other_minima": [{"uncorrected_energy_over_this_in_hse06_ev": 0.56, "unpaired_electrons": 0}], "unpaired_electrons_tried_in_either_method": [0, 2], "starts": {"HSE06": 3, "r²SCAN": 17}, "largest_force_ev_per_angstrom": 0.02, "relaxed_positions_of_atoms_that_moved_over_0.15_angstrom": {"O1": [9.03, 8.5, 3.28], "O2": [10.86, 6.7, 4.44], "O7": [1.34, 7.94, 5.68], "O8": [5.38, 2.03, 8.57], "O9": [10.53, 5.51, 0.03], "O18": [2.42, 3.62, 2.23], "O20": [7.49, 4.9, 0.89], "O21": [0.63, 5.64, 2.75], "O24": [11.39, 3.29, 1.72], "O25": [10.69, 3.98, 4.28], "O26": [6.67, 0.87, 1.56], "O31": [8.53, 5.26, 3.39], "O36": [6.06, 4.87, 7.14], "O37": [5.63, 9.59, 0.4], "O38": [9.31, 2.66, 6.89], "O39": [11.04, 7.88, 7.1], "O45": [6.33, 0.77, 4.07], "O47": [0.57, 10.44, 5.49], "O48": [3.74, 1.8, 0.85], "O52": [3.69, 6.45, 6.22], "O53": [5.05, 2.91, 2.87], "O54": [6.51, 3.27, 5.01], "O58": [4.46, 5.46, 2.68], "O59": [2.68, 7.52, 3.65], "O64": [6.76, 7.06, 2.53], "O65": [2.71, 1.36, 7.3], "O67": [1.45, 5.34, 5.01], "O68": [10.99, 1.19, 4.99], "Te71": [6.08, 10.65, 2.14], "Te74": [3.47, 8.04, 5.29], "Te75": [0.74, 1.19, 6.26], "Te77": [0.66, 9.31, 6.99], "Te79": [4.06, 3.71, 1.45], "Te81": [9.08, 1.2, 5.33], "Te82": [10.05, 2.49, 8.58], "Te86": [4.43, 0.98, 6.78], "Te90": [9.59, 5.42, 4.92], "Te92": [6.91, 2.39, 3.29], "Ti102": [0.75, 7.06, 3.95]}}]}